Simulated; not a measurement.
{"formula": "MoRh", "space_group": "P4/mmm", "property": "relaxed structure and formation energy", "method": {"name": "r²SCAN", "program": "dft", "known_error": "On alloys and other crystals with few anions or none in our tests, it missed measured formation enthalpies by 0.05 eV per atom and volumes by 1.5% on average. Its competing phases and elements may have used any of our builds. Put on one zero, their energies agreed within 0.13 meV per atom in nine of ten, but about one magnetic run in fifty ended in another state."}, "notes": ["A learned potential took the relaxation's first steps, and DFT finished it. No distortion of lower symmetry was looked for, except any that an order of spins or orbitals brings, so the crystal may be unstable against one.", "The hull is built from a list of measured and predicted phases of these elements, in the same method. Most of those were relaxed by a learned potential and then loosely by DFT, which in a few left the potential's cell as it was.", "In our tests the cohesive energies of 22 transition metals missed by 0.4 eV per atom on average, and a compound carries its elements' errors in proportion.", "The states at the Fermi level are averaged over about 0.1 eV.", "The formation energy is relative to bcc Mo and fcc Rh."], "structure": {"cell": {"a": 2.728, "c": 3.894}, "sites": [["Mo", "1a", 0, 0, 0], ["Rh", "1d", 0.5, 0.5, 0.5]], "relaxed_in": "r²SCAN", "before_relaxation": {"source": "a calculated one from the Alexandria database", "space_group": "P4/mmm", "cell": {"a": 2.746, "c": 3.939}, "sites": [["Mo", "1a", 0, 0, 0], ["Rh", "1d", 0.5, 0.5, 0.5]]}}, "values": {"formation_energy_eV_per_atom": -0.183, "energy_above_hull_meV_per_atom": 9, "cohesive_energy_eV_per_atom": 5.72, "band_gap_eV": 0.0, "states_at_fermi_level_per_eV_per_atom": 0.49, "unenhanced_sommerfeld_coefficient_mJ_per_K2_per_mol_of_atoms": 1.16, "density_g_per_cm3": 11.4, "volume_Å3_per_atom": 14.49, "magnetic_order": "none", "dimensions_of_bonding": 3, "is_polar": false, "nearest_neighbours_Å": {"Mo–Mo": 2.73, "Rh–Rh": 2.73}, "neighbours": {"Mo": "4 Mo at 2.73 Å and 8 Rh at 2.74 Å [cuboctahedron]", "Rh": "4 Rh at 2.73 Å and 8 Mo at 2.74 Å [cuboctahedron]"}, "lowest_mixture_of_other_formulas": [{"formula": "MoRh2", "space_group": "Pnma", "share_of_atoms": 0.75, "formation_energy_eV_per_atom": -0.256, "structure_is_from": "Alexandria"}, {"formula": "Mo", "share_of_atoms": 0.25}], "energy_above_that_mixture_meV_per_atom": 9}, "measured": ["Measured on RhMo (phase not stated): band gap 0 eV (a metal, no gap)."], "notes_on_the_results": {"notes": ["Another structure of this formula, one from the Materials Project in space group Pmma, lies 8 meV per atom below the crystal. That structure has a formation energy of −0.192 eV per atom and 14.5 Å³ per atom, and is listed with 4 atoms in its primitive cell. On its own mesh of k-points, that structure's gap is zero in r²SCAN. The Materials Project or the COD lists a sample in that space group.", "No lower state came from starting with parallel or opposed spins."]}, "run_times": {"relaxation_and_ground_state": ["The learned potential PET-MAD, first guess at the structure, which DFT may not use (2 atoms): 13 s on 4 vCPUs (AMD EPYC).", "r²SCAN single point, 11 runs: from 4 s (2 atoms, 294 k-points, spin-polarised) to 19 s (4 atoms, 896 k-points, spin-polarised, light settings) on 4 vCPUs (Intel Xeon), summing to 1.8 min.", "r²SCAN relaxation, 2 runs (2 atoms): 14 s (2,916 k-points, 5 steps) and 23 s (6,936 k-points, 4 steps) on 4 vCPUs (Intel Xeon).", "r²SCAN single point with band energies (2 atoms, 1,372 k-points, bands at 603 k-points): 10 s on 4 vCPUs (Intel Xeon).", "Together these used 11 vCPU-minutes."]}}